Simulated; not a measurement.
{"formula": "Na2PbMnBr8", "space_group": "P2/m", "property": "relaxed structure and formation energy", "method": {"name": "r²SCAN+U+rVV10 (U = 1.7 eV on Mn)", "program": "dft", "known_error": "On oxides and halides with a U in our tests, it missed measured formation enthalpies by 0.03 eV per atom and volumes by 2% on average. Its competing phases and elements may have used any of our builds. Put on one zero, their energies agreed within 0.13 meV per atom in nine of ten, but about one magnetic run in fifty ended in another state."}, "notes": ["A learned potential took the relaxation's first steps, and DFT finished it. No distortion of lower symmetry was looked for, except any that an order of spins or orbitals brings, so the crystal may be unstable against one.", "The values with spin–orbit coupling rest on a further run, with no atom moved and the spins started along c. All the others leave it out. In our tests on four compounds of Pb, formation energies lay 0.12 eV per atom below measured enthalpies on average without the coupling, and 0.03 below with it.", "The hull is built from a list of measured and predicted phases of these elements, in the same method. Most of those were relaxed by a learned potential and then loosely by DFT, which in a few left the potential's cell as it was.", "The energies of the metals with a U, and of O₂, F₂ and Cl₂, each have a shift that is fitted to measured formation enthalpies.", "The states at the Fermi level are averaged over about 0.1 eV.", "A label such as Br1 counts that element's sites, in the structure's order.", "The formation energy is relative to bcc Na, fcc Pb, Mn's fitted energy and solid Br₂.", "Our list of phases has no other structure of this formula, so none was compared.", "r²SCAN+U+rVV10 can choose the wrong magnetic order, or give one to a crystal that really has none."], "caution": "Some of these results are doubtful; see the notes after them.", "values": {"formation_energy_eV_per_atom": -1.091, "energy_above_hull_meV_per_atom": 87, "band_gap_eV": 0.0, "states_at_fermi_level_per_eV_per_atom": 0.29, "unenhanced_sommerfeld_coefficient_mJ_per_K2_per_mol_of_atoms": 0.69, "density_g_per_cm3": 4.44, "volume_Å3_per_atom": 29.53, "magnetic_order": "ferromagnetic", "kind_of_order_is_decided_in_this_method": false, "net_moment_μB_per_formula_unit": 3.29, "formation_energy_with_spin_orbit_eV_per_atom": -1.071, "band_gap_with_spin_orbit_eV": 0.0, "states_at_fermi_level_with_spin_orbit_per_eV_per_atom": 0.35, "dimensions_of_bonding": 2, "is_polar": false, "nearest_neighbours_Å": {"Mn–Br": 2.45, "Pb–Br": 2.82, "Na–Br": 2.89}, "neighbours": {"Na": "6 Br (2 at 2.89, 2 at 2.91 and 2 at 2.92 Å) [NaBr₆ octahedron, angles 77 to 99°]", "Pb": "6 Br (2 at 2.82 and 4 at 2.93 Å) [PbBr₆ octahedron, angles 82 to 98°]", "Mn": "6 Br (2 at 2.45 and 4 at 2.67 Å) [MnBr₆ octahedron]", "Br1": "1 Pb at 2.82 Å and 2 Na at 2.89 Å", "Br2": "1 Mn at 2.45 Å and 2 Na at 2.91 Å", "Br3": "1 Mn at 2.67 Å, 1 Na at 2.92 Å and 1 Pb at 2.93 Å"}, "lowest_mixture_of_other_formulas": [{"formula": "NaBr", "space_group": "Fm-3m", "share_of_atoms": 0.333, "formation_energy_eV_per_atom": -1.8, "structure_is_from": "the Materials Project"}, {"formula": "MnBr2", "space_group": "P-3m1", "share_of_atoms": 0.25, "formation_energy_eV_per_atom": -1.259, "structure_is_from": "the Materials Project"}, {"formula": "PbBr2", "space_group": "Pnma", "share_of_atoms": 0.25, "formation_energy_eV_per_atom": -1.055, "structure_is_from": "the Materials Project"}, {"formula": "Br2", "share_of_atoms": 0.167}], "energy_above_that_mixture_meV_per_atom": 87}, "structure": {"cell": {"a": 6.48, "b": 8.152, "c": 7.092, "beta": 108.88}, "sites": [["Na", "2i", 0, 0.2539, 0], ["Pb", "1c", 0, 0, 0.5], ["Mn", "1f", 0, 0.5, 0.5], ["Br", "2m", 0.2613, 0, 0.2504], ["Br", "2n", 0.2324, 0.5, 0.2874], ["Br", "4o", 0.2568, 0.272, 0.7297]], "relaxed_in": "r²SCAN+U+rVV10 (U = 1.7 eV on Mn)", "before_relaxation": {"source": "a calculated one from the Alexandria database", "space_group": "P2/m", "cell": {"a": 6.563, "b": 8.569, "c": 7.267, "beta": 104.17}, "sites": [["Na", "2i", 0, 0.245, 0], ["Pb", "1c", 0, 0, 0.5], ["Mn", "1f", 0, 0.5, 0.5], ["Br", "2m", 0.2597, 0, 0.2143], ["Br", "2n", 0.2145, 0.5, 0.2685], ["Br", "4o", 0.2343, 0.297, 0.6867]]}}, "notes_on_the_results": {"notes": ["Through its 6 Br, Na shares edges with 2 Na, 2 Pb and 2 Mn. Through its 6 Br, Pb shares edges with 4 Na and 2 Mn. Through its 6 Br, Mn shares edges with 4 Na and 2 Pb.", "The strongest bonds, judged by their lengths, form layers, and the shortest contact between those is Br–Br at 3.79 Å.", "The magnetic order is undecided, since the lowest states are too close to rank with confidence.", "Occupations of the d shells' natural orbitals, out of 1 for each spin, with U = 1.7 eV on Mn: Mn, majority 1.00 × 3, 0.99, 0.74 and minority 0.22, 0.13, 0.05 × 2, 0.03.", "The electrons with a U may settle in several states, and this is the lowest that a search found in this cell.", "The crystal comes out as a metal with its U, which suits insulators: a U favours moments, and an order of charges or orbitals that would open a gap can be missed."]}, "run_times": {"relaxation_and_ground_state": ["The learned potential PET-OMat, first guess at the structure, which DFT may not use (12 atoms): 9 s on 4 vCPUs (AMD EPYC).", "r²SCAN+U+rVV10 single point, 8 runs (12 atoms, spin-polarised): from 8 s (16 k-points, light settings) to 26 s (24 k-points) on 4 vCPUs, summing to 2.0 min.", "r²SCAN+U+rVV10 single point, 21 runs (spin-polarised, light settings): from 5 s (12 atoms, 60 k-points) to 62 s (24 atoms, 30 k-points) on 16 vCPUs, summing to 4.9 min.", "r²SCAN+U+rVV10 search for the lowest filling of the orbitals, 2 runs (12 atoms, 8 k-points, spin-polarised, light settings): 23 to 29 s each on 4 vCPUs.", "r²SCAN+U+rVV10 relaxation, 6 runs (spin-polarised): from 38 s (12 atoms, 120 k-points, 5 steps) to 2.5 min (48 atoms, 80 k-points, 5 steps) on 16 vCPUs, summing to 6.5 min.", "r²SCAN+U+rVV10 single point with band energies, 2 runs (12 atoms, 320 k-points, spin-polarised): 22 s (bands at 39 k-points) and 65 s (bands at 204 k-points) on 16 vCPUs.", "r²SCAN+U+rVV10 single point with density of states (12 atoms, 60 k-points, 480-point k-mesh for the density of states, spin-polarised): 55 s on 16 vCPUs (Intel Xeon).", "r²SCAN+U+rVV10+SOC single point with density of states (12 atoms, 60 k-points, 480-point k-mesh for the density of states): 3.3 min on 16 vCPUs (Intel Xeon).", "Together these used 4.8 vCPU-hours."]}}